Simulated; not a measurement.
{"formula": "Na2SiO2(OH)2·4H2O", "space_group": "P-1", "property": "point defect", "of": {"defect": "Pm on Na's site", "site_is_one_of": [["Na", "2i", 0.129, 0.3133, 0.1612], ["Na", "2i", 0.3168, 0.5429, 0.6502]]}, "method": {"name": "HSE06 supercell at one k-point, with the atoms held where r²SCAN+rVV10 left them after a search in PBEsol, and corrected for its size, with the 4f electrons of Pm held in the core, as many as Pm³⁺ has", "program": "VASP 6.6.1, with our DFT code for the band gap and the permittivities, and pydefect 0.10.1 for the correction", "known_error": "This sort of defect wasn't checked systematically, but donors' levels deeper than 0.1 eV were 0.3 eV from measured ones on average, and anion vacancies' 0.5 eV; any level at which the 4f shell of Pm gains or loses an electron is missing, and so is any charge that needs one."}, "notes": ["Charges from +2 to 0 were calculated, in a supercell of 126 atoms whose images lie 9.5 Å apart. There, at one mean-value k-point, away from Γ, VASP relaxed 13 defect structures with PBEsol, and then, with r²SCAN+rVV10, the best at each charge that the defect held. A relaxation stops, often at its first step in the second functional, once it is predicted to gain under 4 meV more in the first or 8 meV in the second, and that gain is counted. One that runs out of steps may have up to 50 meV left. The size correction (after Kumagai and Oba) uses a static permittivity of 4.3 to 5.3 by axis.", "Only the nearest neighbours are listed, so longer bonds may be left out.", "The remaining notes are on the crystal's structure and ground state.", "The gap in r²SCAN+rVV10 is typically 20 to 30% too narrow, by our tests."], "caution": "Some of these results are doubtful; see the notes after them.", "values": {"host_band_gap_eV": 6.41, "stable_charges": [2, 0], "further_charges_may_be_stable": true, "transition_levels": [{"charges": "+2/0", "above_valence_band_eV": 3.98, "below_conduction_band_eV": 2.43}]}, "structure": {"cell": {"a": 6.593, "b": 7.843, "c": 8.425, "alpha": 108.71, "beta": 98.05, "gamma": 105.1}, "sites": [["Na", "2i", 0.129, 0.3133, 0.1612], ["Na", "2i", 0.3168, 0.5429, 0.6502], ["H", "2i", 0.0062, 0.8437, 0.2143], ["H", "2i", 0.0703, 0.7697, 0.5797], ["H", "2i", 0.1395, 0.1671, 0.4131], ["H", "2i", 0.1533, 0.469, 0.8915], ["H", "2i", 0.2488, 0.1908, 0.8454], ["H", "2i", 0.2821, 0.9181, 0.4399], ["H", "2i", 0.2912, 0.6869, 0.9879], ["H", "2i", 0.3846, 0.6795, 0.4051], ["H", "2i", 0.422, 0.139, 0.0422], ["H", "2i", 0.4586, 0.68, 0.2385], ["Si", "2i", 0.4699, 0.0359, 0.2667], ["O", "2i", 0.0868, 0.2745, 0.4215], ["O", "2i", 0.1286, 0.2398, 0.8729], ["O", "2i", 0.1722, 0.5959, 0.8868], ["O", "2i", 0.2598, 0.9761, 0.3511], ["O", "2i", 0.3254, 0.8167, 0.5766], ["O", "2i", 0.3847, 0.1541, 0.1551], ["O", "2i", 0.4198, 0.5964, 0.3032], ["O", "2i", 0.4876, 0.1483, 0.857]], "relaxed_in": "r²SCAN+rVV10", "starting_structure": "a calculated one from the Materials Project"}, "ground_state": {"method": "r²SCAN+rVV10", "program": "our DFT code", "energy_above_hull_meV_per_atom": 3, "magnetic_order": "none"}, "notes_on_the_results": {"notes": ["VASP then ran HSE06 on three of the defect's structures and on the perfect cell, with the atoms held. Those are the states that were stable in r²SCAN or might become so, and the hybrid hasn't tested any other charge. The valence-band top is the perfect cell's highest level, moved by r²SCAN's step from its k-point to the true top, and the gap of 6.4 eV is HSE06's by our DFT code.", "As the Fermi level rises through the gap, the defect's charge goes from +2 to 0. (+2/0) lies 3.98 eV above the valence-band top and 2.43 eV below the conduction-band bottom. It takes more than one electron at once (negative U), and there the charge +1 lies 0.93 eV higher. No negative state was found to be stable in the gap.", "Counting from the valence-band top, the study from r²SCAN+rVV10's energies, in the same gap, has (+2/0) at 3.80 eV.", "At a charge of +2, it has 5 O at 2.22 to 2.38 Å and 2 H at 2.76 to 2.87 Å, where Na had 5 O at 2.30 to 2.35 Å and 2 H at 2.72 to 2.76 Å. At a charge of 0, it has 3 H at 2.05 to 2.93 Å and 5 O at 2.20 to 2.43 Å, where Na had 5 O at 2.30 to 2.35 Å and 2 H at 2.72 to 2.76 Å, and one H atom has moved 2.0 Å off its site.", "It didn't settle on every site, so a lower one may have been missed. The 4f electrons of Pm are held in the core, so any band edge, level or trapping that they would bring is left out. No run was made at a negative charge, since the search stops where PBEsol shows no level of the defect's own for more electrons, so such a state isn't ruled out.", "HSE06 often makes so wide a gap too narrow, by a few tenths of an eV or, in the widest, by over 2 eV, so levels may lie further from one edge or both than is given, and one just inside the true gap may be missed."]}, "run_times": {"this_property": ["Our DFT code, r²SCAN single point, 2 runs (42 atoms): 7 s (36 k-points) and 17 s (120 k-points) on 16 vCPUs (AMD EPYC).", "Our DFT code, r²SCAN single point with band energies, 2 runs (42 atoms, 36 k-points): 11 s (bands at 30 k-points) and 21 s (bands at 145 k-points) on 16 vCPUs (AMD EPYC).", "Our DFT code, HSE06 single point with band energies (42 atoms, 18 k-points, bands at 1 k-point): 1.7 min on 16 vCPUs (AMD EPYC).", "Our DFT code, r²SCAN single point with band energies (42 atoms, 60 k-points, bands at 4 k-points): 26 s on 16 vCPUs (AMD EPYC).", "Our DFT code, r²SCAN DFPT Γ-point phonons, permittivity and Born charges with their ground state (42 atoms, 36 k-points, further k-points of its own for the field's response): 87 s on 16 vCPUs (AMD EPYC).", "pydefect, finite-size charge corrections, 13 runs: 2 to 3 s each on 4 vCPUs, summing to 33 s.", "Its runs, timed or not, include those on the perfect crystal, and the semilocal search for the defect's structures."]}}